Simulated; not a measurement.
{"formula": "Ti2Pt2InBi", "space_group": "I-42d", "property": "Seebeck coefficient against doping and temperature", "of": {"carriers": "electrons"}, "method": {"name": "Boltzmann equation at a constant relaxation time, on HSE06's bands with spin–orbit coupling, as our own script fitted them to its levels and r²SCAN's", "program": "The DFT code and BoltzTraP2 26.3.1", "known_error": "In our tests on 16 doped crystals with gaps under 1 eV in r²SCAN, it missed 66 measured coefficients by 20 μV/K in the median, and nine in ten by under 70."}, "notes": ["BoltzTraP2 interpolated the bands from 142 k-points that symmetry leaves distinct, and misses further points near the edges by about 5 meV.", "In an intermetallic compound of a transition metal, HSE06 can make the gap far too wide.", "Each mass is that of one parabolic band with as many electrons and the same conductivity or Seebeck coefficient. Those are of the electrons alone, and count the undoped crystal's own among them.", "The values without an axis are for grains of all orientations side by side.", "While one sign of carrier conducts, the coefficient depends on how the relaxation time changes with energy, and not on its length. The second set of values has scattering in proportion to the density of states, which in doped crystals missed measurements by more, nearly always falling short, and sometimes had the wrong sign.", "Doping only moves the Fermi level in the static crystal's bands, which is crude at 10²¹ per cm³. Phonon drag and polarons are left out, and whether the crystal can be so doped or so heated isn't calculated.", "The remaining notes are on the crystal's structure and ground state.", "In an intermetallic compound, boride, carbide or silicide of a transition metal, the gap in r²SCAN can be too wide as well as too narrow."], "caution": "Some of these results are doubtful; see the notes after them.", "values": {"seebeck_coefficient_microvolt_per_K": null}, "structure": {"cell": {"a": 6.258, "c": 12.563}, "sites": [["Ti", "8c", 0, 0, 0.2436], ["Pt", "8d", 0.2442, 0.25, 0.125], ["In", "4a", 0, 0, 0], ["Bi", "4b", 0, 0, 0.5]], "relaxed_in": "r²SCAN", "starting_structure": "a calculated one from the Open Quantum Materials Database"}, "ground_state": {"method": "r²SCAN", "program": "dft", "energy_above_hull_meV_per_atom": 0, "magnetic_order": "none"}, "notes_on_the_results": {"notes": ["The fit to HSE06's levels misses by more than our check allows. So the figures are only a guide, and aren't counted as this crystal's values.", "The bands are r²SCAN's, corrected by a fit to HSE06's own levels at 59 k-points. Near the edges the fit misses a point that is left out of it by about 40 meV, on average.", "The bands have a gap of 1.09 eV, against a gap of 0.78 eV in r²SCAN with spin–orbit coupling.", "Within 0.3 eV of their bottom, the conduction bands have minima at a point near k = (0, 0, 0.08) (2 valleys, in one spin–orbit branch), at a point near k = (0, 0, 0.08) (one valley, in one spin–orbit branch, 0.01 eV higher), at a point near k = (0.11, 0.11, 0) (4 valleys, in one spin–orbit branch, 0.02 eV higher), at a point near k = (0, 0, 0.92) (one valley, 0.03 eV higher) and further off at other points. Here k is in the reciprocal axes of the conventional cell. Near the conduction band's bottom the fit misses one of HSE06's own levels by 105 meV, so a valley there may be only the fit's, and the electrons' masses and coefficients may be well off. Valleys with a barrier of under 15 meV between them count as one. Where the coupling parts the spins, a valley that is named for a point may lie beside it.", "The undoped crystal's own electrons and holes change the coefficient by 10 μV/K or more up to 10¹⁸ per cm³ at 900 K, and the second set's often at heavier doping and lower temperature too. Those values hang on the gap, and on giving electrons and holes the same relaxation time.", "The undoped values hang on the gap, and the coefficient above all on the assumption that electrons and holes have the same relaxation time. At 600 K they hold only for a perfect crystal, since a real one's defects can outnumber so few carriers. At 600 K the coefficient can be tens of μV/K off, since the sums count no state over 18 kT from the Fermi level. At 300 K the gap is too wide for the sums to give them.", "The highest power factor is sought among the dopings of 10¹⁷ to 10²¹ per cm³ that give the coefficient the carriers' own sign, and leave the Fermi level within 0.5 eV of the gap. At 900 K it is still rising at one of those limits."]}, "run_times": {"this_property": ["r²SCAN+SOC single point with band energies, 8 runs (12 atoms, 75 k-points): from 14 s (bands at 5 k-points) to 63 s (bands at 42 k-points) on 16 vCPUs, summing to 4.3 min.", "Gaussian-process model of a hybrid's correction to the bands, 5 runs: 1 to 3 s each on 4 vCPUs (AMD EPYC), summing to 11 s.", "HSE06+SOC single point with band energies, 5 runs (12 atoms, 16 k-points, light settings): from 2.2 min (bands at 12 k-points) to 7.2 min (bands at 9 k-points) on 16 vCPUs, summing to 23 min.", "BoltzTraP2, band interpolation and Boltzmann transport (12 atoms, 36 bands, 142 irreducible k-points): 15 s on 4 vCPUs (AMD EPYC).", "BoltzTraP2, band interpolation and search for valleys (12 atoms, 36 bands, 142 irreducible k-points): 11 s on 4 vCPUs (AMD EPYC).", "Together these used 7.4 vCPU-hours."]}}